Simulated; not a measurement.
{"formula": "Tl5InO4", "space_group": "C2/m", "property": "orbital make-up of the electronic states", "method": {"name": "r²SCAN+rVV10, with Löwdin's projections of the states", "program": "our DFT code", "known_error": "In our tests on 61 crystals, our DFT code and VASP agreed within 0.05 eV on a centre and 1 point on a share nine times in ten, but another choice of orbitals often changes a share by 10 to 60% of itself, and typically moves a centre by 0.1 eV, or by 0.3 for an early metal's d and 0.7 for a metal's p."}, "notes": ["Our DFT code projects the states on free atoms' orbitals, made orthogonal by Löwdin's method, and our own script averages over energy, so counts and shares are approximate.", "A shell's centre is the mean energy of the middle 80% of its filled states, over all its element's atoms, and its marks are the means around their 10% and 90% points. Its count includes its share of the bonds, so a formally empty shell has one too.", "What a shell has below the lowest energy that is counted, as in the 2s bands of N, O and F, is left out, so its count can be short.", "Energies are from the valence-band top, and states are counted down to −12 eV, or −17 for Tl 6s and In 5s. A shell may have gaps between its marks, so its centre is a mean and needn't be a level. Weight in a distant band can pull a mark far out, and the centre too.", "The shares of the highest filled and the lowest empty state are means over any states that are degenerate with them. Those within 0.3 eV can differ, since a flatter band nearby can outweigh that state.", "The rest of the states lies in shells that aren't named, such as most elements' outer s, or in no orbital, as between the atoms.", "These states are calculated without spin–orbit coupling, which would split In 5p and Tl 6p.", "The remaining notes are on the crystal's structure and ground state.", "The gap of an oxide of Zn, Cd, In or tetravalent Sn in r²SCAN+rVV10 is often half the real one."], "structure": {"cell": {"a": 16.107, "b": 3.368, "c": 7.508, "beta": 102.33}, "sites": [["Tl", "2a", 0, 0, 0], ["Tl", "4i", 0.3363, 0, 0.2], ["Tl", "4i", 0.3458, 0, 0.6762], ["In", "2c", 0, 0, 0.5], ["O", "4i", 0.1382, 0, 0.5484], ["O", "4i", 0.4948, 0, 0.3041]], "relaxed_in": "r²SCAN+rVV10", "starting_structure": "a calculated one from the Alexandria database"}, "values": {"filled_shells": {"Tl 6s": {"electrons_per_atom": 1.6, "centre_eV": -4.19, "lower_mark_eV": -6.6, "upper_mark_eV": -0.7}, "Tl 6p": {"electrons_per_atom": 0.9, "centre_eV": -3.26, "lower_mark_eV": -6.8, "upper_mark_eV": -0.8}, "In 5s": {"electrons_per_atom": 0.6, "centre_eV": -5.0, "lower_mark_eV": -5.7, "upper_mark_eV": -4.2}, "In 5p": {"electrons_per_atom": 0.8, "centre_eV": -3.67, "lower_mark_eV": -6.1, "upper_mark_eV": -2.0}, "O 2p": {"electrons_per_atom": 4.9, "centre_eV": -2.48, "lower_mark_eV": -5.4, "upper_mark_eV": -0.8}}, "shares_within_0.3_eV_of_the_valence_band_top_percent": {"Tl 6s": 44, "O 2p": 38, "Tl 6p": 16, "the rest": 2}, "shares_within_0.3_eV_of_the_conduction_band_bottom_percent": {"Tl 6p": 75, "O 2p": 10, "Tl 6s": 5, "In 5p": 2, "the rest": 8}, "shares_of_the_highest_filled_state_percent": {"Tl 6s": 50, "O 2p": 33, "Tl 6p": 16, "the rest": 2}, "shares_of_the_lowest_empty_state_percent": {"Tl 6p": 74, "O 2p": 11, "In 5p": 4, "Tl 6s": 3, "the rest": 8}}, "ground_state": {"method": "r²SCAN+rVV10", "program": "our DFT code", "energy_above_hull_meV_per_atom": 22, "magnetic_order": "none"}, "run_times": {"this_property": ["Our DFT code, r²SCAN+rVV10 single point with density of states (10 atoms, 324 k-points, 2,312-point k-mesh for the density of states): 30 s on 16 vCPUs (AMD EPYC)."]}}